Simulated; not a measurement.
{"formula": "Li4La3Ge4", "space_group": "Immm", "property": "pair of antisites", "of": {"defect": "Ge and Li on each other's sites", "charge": 0}, "method": {"name": "r²SCAN supercell, relaxed in a fixed cell", "program": "dft", "known_error": "It wasn't checked against measurement; in our tests larger cells changed it by up to 0.52 eV, and may change it by more where the two atoms aren't neighbours or leave their sites."}, "notes": ["Two nearby atoms of unlike elements, from among Ge, La and Li, were exchanged in a supercell of 55 atoms that repeats every 10.7 Å, and all atoms were relaxed in the fixed cell.", "An element's sites are numbered in the order in which the structure lists them."], "values": {"energy_to_exchange_two_nearby_atoms_eV": 1.38}, "structure": {"cell": {"a": 4.52, "b": 6.971, "c": 15.028}, "sites": [["Li", "8l", 0, 0.3101, 0.3291], ["La", "2a", 0, 0, 0], ["La", "4j", 0.5, 0, 0.3668], ["Ge", "4h", 0, 0.1802, 0.5], ["Ge", "4i", 0, 0, 0.2129]], "relaxed_in": "r²SCAN", "starting_structure": "a measured one from the Crystallography Open Database"}, "ground_state": {"method": "r²SCAN", "program": "dft", "energy_above_hull_meV_per_atom": 0, "magnetic_order": "none"}, "notes_on_the_results": {"notes": ["The cheapest pair that stays exchanged is Ge1–Li (2.72 Å), whose exchange takes 1.38 eV.", "The mean distance to the atoms that were nearest to each site goes from 2.65 to 2.70 Å with Li on Ge1's site (2 Ge and 1 Li, which end at 2.48 to 3.00 Å) and from 2.71 to 2.64 Å with Ge on Li's site (2 Li and 3 Ge). Those atoms are each site's nearest before the swap, and needn't be so afterwards.", "A learned potential (PET-OMat) gave DFT its first guesses, and found no other low minimum by pushing the atoms around this pair, leaving aside any in which it goes back. Also relaxed: Ge2–Li (2.69 Å), 0.03 eV higher; Ge2–Li (2.78 Å), 0.19 eV higher; La2–Li (3.18 Å), 0.59 eV higher; La2–Li (3.23 Å), 0.95 eV higher; Ge1–La2 (5.95 Å), 3.01 eV higher; Ge2–La1 (5.54 Å), 3.38 eV higher; Ge2–La2 (6.26 Å), 3.40 eV higher; Ge2–La1 (5.99 Å), 3.46 eV higher. Part of that comparison is only on the relaxation's coarser k-points. Ge2–La2 (3.23 Å), Ge1–La1 (3.17 Å), Ge2–La2 (3.69 Å), Ge2–La1 (3.20 Å) and Ge1–La2 (3.27 Å) don't count, since on relaxing one of the two atoms goes back to its own site. Further pairs were relaxed only with that potential, which puts La1–Li (3.67 Å), Ge2–La2 (5.83 Å), Ge1–La2 (6.46 Å) and Ge1–La1 (5.25 Å) higher, though it can misrank them."]}, "run_times": {"this_property": ["The learned potential PET-OMat, relaxations of a supercell with an antisite pair, 2 runs (55 atoms): 48 s (11 defect positions) and 76 s (7 defect positions) on 16 vCPUs (AMD EPYC).", "r²SCAN relaxation in a fixed cell, 16 runs (55 atoms, 12 k-points): from 52 s (4 steps) to 3.8 min (24 steps) on 16 vCPUs (Intel Xeon), summing to 29 min.", "r²SCAN single point, 4 runs: from 71 s (11 atoms, 735 k-points) to 7.7 min (55 atoms, 147 k-points) on 16 vCPUs (Intel Xeon), summing to 20 min.", "r²SCAN single point (11 atoms, 60 k-points): 16 s on 4 vCPUs (Intel Xeon).", "Together these used 14 vCPU-hours.", "Its runs, timed or not, include those on the perfect crystal."]}}